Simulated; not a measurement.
{"formula": "Sc2HfZn3", "space_group": "P4/mmm", "property": "relaxed structure and formation energy", "method": {"name": "r²SCAN", "program": "dft", "known_error": "On alloys and other crystals with few anions or none in our tests, it missed measured formation enthalpies by 0.05 eV per atom and volumes by 1.5% on average. Its competing phases and elements may have used any of our builds. Put on one zero, their energies agreed within 0.13 meV per atom in nine of ten, but about one magnetic run in fifty ended in another state."}, "notes": ["A learned potential took the relaxation's first steps, and DFT finished it. No distortion of lower symmetry was looked for, except any that an order of spins or orbitals brings, so the crystal may be unstable against one.", "The values with spin–orbit coupling rest on a further run, with no atom moved and the spins started along c. All the others leave it out.", "The hull is built from a list of measured and predicted phases of these elements, in the same method. Most of those were relaxed by a learned potential and then loosely by DFT, which in a few left the potential's cell as it was.", "In our tests the cohesive energies of 22 transition metals missed by 0.4 eV per atom on average, and a compound carries its elements' errors in proportion.", "The states at the Fermi level are averaged over about 0.1 eV.", "A label such as Zn1 counts that element's sites, in the structure's order.", "The formation energy is relative to hcp Sc (ferromagnetic in r²SCAN, unlike the real metal; the moments lower that metal by about 40 meV per Sc atom), hcp Hf and hcp Zn.", "Our list of phases has no other structure of this formula, so none was compared."], "caution": "Some of these results are doubtful; see the notes after them.", "structure": {"cell": {"a": 3.304, "c": 9.988}, "sites": [["Sc", "2g", 0, 0, 0.332], ["Hf", "1a", 0, 0, 0], ["Zn", "1d", 0.5, 0.5, 0.5], ["Zn", "2h", 0.5, 0.5, 0.1639]], "relaxed_in": "r²SCAN", "before_relaxation": {"source": "a calculated one from the Alexandria database", "space_group": "P4/mmm", "cell": {"a": 3.329, "c": 10.018}, "sites": [["Sc", "2g", 0, 0, 0.3321], ["Hf", "1a", 0, 0, 0], ["Zn", "1d", 0.5, 0.5, 0.5], ["Zn", "2h", 0.5, 0.5, 0.1651]]}}, "values": {"formation_energy_eV_per_atom": -0.341, "energy_above_hull_meV_per_atom": 15, "cohesive_energy_eV_per_atom": 3.48, "band_gap_eV": 0.0, "states_at_fermi_level_per_eV_per_atom": 0.65, "unenhanced_sommerfeld_coefficient_mJ_per_K2_per_mol_of_atoms": 1.53, "density_g_per_cm3": 7.08, "volume_Å3_per_atom": 18.17, "magnetic_order": "ferromagnetic", "kind_of_order_is_decided_in_this_method": false, "net_moment_μB_per_formula_unit": 0.49, "formation_energy_with_spin_orbit_eV_per_atom": -0.342, "band_gap_with_spin_orbit_eV": 0.0, "states_at_fermi_level_with_spin_orbit_per_eV_per_atom": 0.66, "dimensions_of_bonding": 3, "is_polar": false, "nearest_neighbours_Å": {"Hf–Zn": 2.85, "Sc–Zn": 2.88}, "neighbours": {"Sc": "8 Zn at 2.88 Å, 5 Sc (4 at 3.30 and 1 at 3.36 Å) and 1 Hf at 3.32 Å", "Hf": "8 Zn at 2.85 Å, 4 Hf at 3.30 Å and 2 Sc at 3.32 Å", "Zn1": "8 Sc at 2.88 Å and 6 Zn (4 at 3.30 and 2 at 3.36 Å)", "Zn2": "4 Hf at 2.85 Å, 4 Sc at 2.88 Å and 6 Zn (1 at 3.27, 4 at 3.30 and 1 at 3.36 Å)"}, "lowest_mixture_of_other_formulas": [{"formula": "ScZn", "space_group": "Pm-3m", "share_of_atoms": 0.5, "formation_energy_eV_per_atom": -0.407, "structure_is_from": "the Materials Project"}, {"formula": "Hf2Zn", "space_group": "I4/mmm", "share_of_atoms": 0.25, "formation_energy_eV_per_atom": -0.202, "structure_is_from": "the Materials Project"}, {"formula": "ScZn2", "space_group": "P6/mmm", "share_of_atoms": 0.25, "formation_energy_eV_per_atom": -0.407, "structure_is_by_analogy": true}], "energy_above_that_mixture_meV_per_atom": 15}, "notes_on_the_results": {"notes": ["The magnetic order is undecided, since the lowest states are too close to rank with confidence. DFT often gives a metal weak moments that the real one lacks, so this one's may not be real."]}, "run_times": {"relaxation_and_ground_state": ["The learned potential PET-MAD, first guess at the structure, which DFT may not use (6 atoms): 16 s on 4 vCPUs (AMD EPYC).", "r²SCAN single point, 11 runs: from 8 s (6 atoms, 288 k-points, light settings) to 47 s (12 atoms, 144 k-points, spin-polarised, light settings) on 4 vCPUs (AMD EPYC), summing to 4.0 min.", "r²SCAN relaxation, 3 runs (6 atoms): from 10 s (864 k-points, 5 steps) to 13 s (384 k-points, spin-polarised, 5 steps) on 16 vCPUs (AMD EPYC), summing to 35 s.", "r²SCAN single point with band energies (6 atoms, 864 k-points, bands at 205 k-points, spin-polarised): 11 s on 16 vCPUs (AMD EPYC).", "r²SCAN single point with density of states (6 atoms, 144 k-points, 1,152-point k-mesh for the density of states, spin-polarised): 22 s on 4 vCPUs (AMD EPYC).", "r²SCAN+SOC single point with density of states (6 atoms, 144 k-points, 1,152-point k-mesh for the density of states): 17 s on 16 vCPUs (AMD EPYC).", "Together these used 35 vCPU-minutes."]}}